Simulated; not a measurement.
{"formula": "AgS2", "space_group": "Cc", "property": "effective masses", "method": {"name": "r²SCAN without spin–orbit coupling or phonons, as the bare bands' conductivity masses, averaged over each edge's carriers at 300 K", "program": "The DFT code and BoltzTraP2 26.3.1", "known_error": "In our tests against HSE06 with spin–orbit coupling, r²SCAN's mean masses were 8% off for the electrons of 12 semiconductors and 13% off for the holes of nine, which were mostly too light."}, "notes": ["A carrier's mass is the harmonic mean over directions.", "The distance to the next band is the least at one k-point, among the states within 0.1 eV of the edge.", "Coordinates of k are in the reciprocal axes of the conventional cell.", "The remaining notes are on the crystal's structure and ground state.", "r²SCAN puts Cu's and Ag's filled d levels too high, so such a compound's gap is typically 0.6 to 1.1 eV too narrow, and can close."], "caution": "Some of these results are doubtful; see the notes after them.", "values": {"electron_mass_mₑ": 0.54, "electron_masses_by_direction_mₑ": {"at 10° from a": 0.38, "along b": 0.48, "at 10° from the normal to the ab plane": 1.3}, "electron_density_of_states_mass_mₑ": 0.65, "effective_density_of_conduction_states_at_300_K_per_cm3": 1.3e+19, "conduction_bottom_at": "Γ", "distance_to_the_next_conduction_band_eV": 0.29, "hole_mass_mₑ": 1.4, "hole_masses_by_direction_mₑ": {"at 3° from a": 0.84, "along b": 1.5, "at 3° from the normal to the ab plane": 3.0}, "hole_density_of_states_mass_mₑ": 2.5, "effective_density_of_valence_states_at_300_K_per_cm3": 1e+20, "valence_top_at": "near k = (0.31, 0.98, −0.47)", "distance_to_the_next_valence_band_eV": 0.0}, "structure": {"cell": {"a": 6.387, "b": 11.119, "c": 7.864, "beta": 111.32}, "sites": [["Ag", "4a", 0, 0.0403, 0], ["Ag", "4a", 0.0348, 0.3029, 0.548], ["S", "4a", 0.0312, 0.3655, 0.0825], ["S", "4a", 0.3825, 0.3811, 0.1823], ["S", "4a", 0.4258, 0.0135, 0.1821], ["S", "4a", 0.4682, 0.2767, 0.7259]], "relaxed_in": "r²SCAN", "starting_structure": "a calculated one from the Open Quantum Materials Database"}, "ground_state": {"method": "r²SCAN", "program": "dft", "energy_above_hull_meV_per_atom": 75, "magnetic_order": "none"}, "notes_on_the_results": {"notes": ["HSE06 puts the valence top at Γ, so the holes' masses may differ from these.", "The remaining notes are on the crystal's structure and ground state.", "The crystal lies 75 meV per atom above another structure of this formula, one built by analogy in space group Pa-3."]}, "run_times": {"this_property": ["r²SCAN single point with band energies, 5 runs (12 atoms, 40 k-points): from 11 s (bands at 72 k-points) to 30 s (bands at 320 k-points) on 16 vCPUs (AMD EPYC), summing to 1.9 min.", "r²SCAN single point with band energies (12 atoms, 40 k-points, bands at 1 k-point): 8 s on 4 vCPUs (AMD EPYC).", "BoltzTraP2, band interpolation and Boltzmann transport (12 atoms, 6 bands, 584 irreducible k-points): 6 s on 4 vCPUs (AMD EPYC).", "Together these used 32 vCPU-minutes."]}}